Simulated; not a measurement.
{"formula": "Ga2Al2Sn", "space_group": "I4/mmm", "property": "relaxed structure and formation energy", "method": {"name": "r²SCAN", "program": "dft", "known_error": "On alloys and other crystals with few anions or none in our tests, it missed measured formation enthalpies by 0.05 eV per atom and volumes by 1.5% on average. Its competing phases and elements may have used any of our builds. Put on one zero, their energies agreed within 0.13 meV per atom in nine of ten, but about one magnetic run in fifty ended in another state."}, "notes": ["A learned potential took the relaxation's first steps, and DFT finished it. No distortion of lower symmetry was looked for, except any that an order of spins or orbitals brings, so the crystal may be unstable against one.", "The values with spin–orbit coupling rest on a further run, with no atom moved. All the others leave it out.", "The hull is built from a list of measured and predicted phases of these elements, in the same method. Most of those were relaxed by a learned potential and then loosely by DFT, which in a few left the potential's cell as it was.", "The states at the Fermi level are averaged over about 0.1 eV.", "The formation energy is relative to α-Ga, fcc Al and grey Sn.", "Our list of phases has no other structure of this formula, so none was compared.", "r²SCAN puts grey tin, the reference for Sn, about 0.1 eV per atom too far below white tin, the metal (against the real difference in Mehl et al., arXiv:2010.07168). So a metal's formation energy can be about 0.1 eV too high for each Sn atom, as our fit to measured intermetallics also finds, with a wide scatter. That changes its energy above the hull only where elemental Sn is a competing phase."], "structure": {"cell": {"a": 4.245, "c": 11.026}, "sites": [["Ga", "4e", 0, 0, 0.3893], ["Al", "4d", 0, 0.5, 0.25], ["Sn", "2a", 0, 0, 0]], "relaxed_in": "r²SCAN", "before_relaxation": {"source": "a calculated one from the Alexandria database", "space_group": "I4/mmm", "cell": {"a": 4.261, "c": 11.233}, "sites": [["Ga", "4e", 0, 0, 0.3897], ["Al", "4d", 0, 0.5, 0.25], ["Sn", "2a", 0, 0, 0]]}}, "values": {"formation_energy_eV_per_atom": 0.131, "energy_above_hull_meV_per_atom": 131, "cohesive_energy_eV_per_atom": 3.09, "band_gap_eV": 0.0, "states_at_fermi_level_per_eV_per_atom": 0.31, "unenhanced_sommerfeld_coefficient_mJ_per_K2_per_mol_of_atoms": 0.73, "density_g_per_cm3": 5.22, "volume_Å3_per_atom": 19.87, "magnetic_order": "none", "formation_energy_with_spin_orbit_eV_per_atom": 0.134, "band_gap_with_spin_orbit_eV": 0.0, "states_at_fermi_level_with_spin_orbit_per_eV_per_atom": 0.31, "dimensions_of_bonding": 3, "is_polar": false, "nearest_neighbours_Å": {"Ga–Ga": 2.44, "Ga–Al": 2.62, "Ga–Sn": 3.24}, "neighbours": {"Ga": "1 Ga at 2.44 Å, 4 Al at 2.62 Å and 4 Sn at 3.24 Å", "Al": "4 Ga at 2.62 Å, 4 Al at 3.00 Å and 4 Sn at 3.48 Å [distorted cuboctahedron]", "Sn": "8 Ga at 3.24 Å and 8 Al at 3.48 Å"}, "lowest_mixture_of_other_formulas": [{"formula": "Al", "share_of_atoms": 0.4}, {"formula": "Ga", "share_of_atoms": 0.4}, {"formula": "Sn", "share_of_atoms": 0.2}], "energy_above_that_mixture_meV_per_atom": 131}, "notes_on_the_results": {"notes": ["No lower state came from starting with parallel or opposed spins."]}, "run_times": {"relaxation_and_ground_state": ["The learned potential PET-MAD, first guess at the structure, which DFT may not use (5 atoms): 11 s on 4 vCPUs (AMD EPYC).", "r²SCAN single point, 8 runs: from 6 s (5 atoms, 392 k-points, light settings) to 20 s (10 atoms, 200 k-points, spin-polarised, light settings) on 4 vCPUs (Intel Xeon), summing to 93 s.", "r²SCAN single point (10 atoms, 288 k-points, spin-polarised, light settings): 8 s on 16 vCPUs (Intel Xeon).", "r²SCAN relaxation, 2 runs (5 atoms): 21 s (400 k-points, 7 steps) and 21 s (864 k-points, 5 steps) on 4 vCPUs (Intel Xeon).", "r²SCAN single point with band energies (5 atoms, 512 k-points, bands at 187 k-points): 13 s on 4 vCPUs (Intel Xeon).", "r²SCAN single point with density of states (5 atoms, 243 k-points, 1,944-point k-mesh for the density of states): 9 s on 4 vCPUs (Intel Xeon).", "r²SCAN+SOC single point with density of states (5 atoms, 243 k-points, 1,944-point k-mesh for the density of states): 14 s on 16 vCPUs (Intel Xeon).", "Together these used 17 vCPU-minutes."]}}